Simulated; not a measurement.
{"formula": "GdS2", "space_group": "P2_1/c", "property": "altermagnetism and spin splitting", "method": {"name": "r²SCAN", "program": "dft", "known_error": "Its classing of a given order agreed with a second analysis for all 137 antiferromagnets in our tests, so it is as sure as the calculated order and structure."}, "notes": ["These values belong to the calculated collinear order, which may well not be the real one, and another order would have others.", "The remaining notes are on the crystal's structure and ground state.", "r²SCAN can choose the wrong magnetic order, or give one to a crystal that really has none."], "caution": "Some of these results are doubtful; see the notes after them.", "values": {"is_altermagnet": false, "largest_spin_moment_within_a_sphere_μB": 6.98, "best_other_order_less_best_altermagnet_meV_per_magnetic_atom": -1.0}, "structure": {"cell": {"a": 7.956, "b": 3.952, "c": 7.915, "beta": 90.15}, "sites": [["Gd", "4e", 0.2243, 0.2112, 0.3706], ["S", "4e", 0.1321, 0.7377, 0.1257], ["S", "4e", 0.4967, 0.6584, 0.3906]], "relaxed_in": "r²SCAN", "starting_structure": "a calculated one from the Materials Project"}, "ground_state": {"method": "r²SCAN", "program": "dft", "energy_above_hull_meV_per_atom": 5, "magnetic_order": "antiferromagnetic"}, "notes_on_the_results": {"notes": ["In the calculated order, spins are parallel out to 3.95 Å, and opposed in all of the Gd–Gd pairs at 3.97 Å and in all at 4.45 Å. The real crystal's pattern can be another.", "It isn't an altermagnet, since an inversion takes one spin's atoms to the other's, which makes the two spins' bands the same at every k-point. Of the orders that were searched, the best altermagnet lies within 1 meV per Gd of it, which is too close to rank. That compares the best order of each sort on the structure and k-points of the search's rougher runs, and so leaves out what each gains by relaxing. The two oppose about the same shares of the near pairs of spins, so a list of orders by those shares may show them as one.", "The remaining notes are on the crystal's structure and ground state.", "At its size, the gap in r²SCAN is typically 20 to 40% too narrow, by our tests, and can be under half the real one."]}}